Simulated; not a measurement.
{"material": "amorphous Be₀.₉Si₀.₁O₁.₁ on 4H-SiC", "family": "amorphous insulators on GaN and silicon carbide", "design": {"channel": "4H-SiC", "host": "Be", "guest": "Si", "share": 0.1, "nitrogen": 0}, "what": "one periodic stack of amorphous Be₀.₉Si₀.₁O₁.₁ and 4H-SiC(0001), with two interfaces", "formula": "Be59C120H24O83Si126", "method": "Quenched from the melt with the learned potential PET-MAD, and partly relaxed in r²SCAN with the channel's inner planes held. The barriers use this stack's line-up, HSE06 edges for the channel, and dielectric-dependent PBE0 edges for the vibrating glass. The channel is two mirrored halves, whose backs are capped with hydrogen and face each other across a gap.", "check_against_measurements": {"summary": "Barriers for holes were compared with 18 photoemission values from three groups, mostly of simple oxides on GaN. A change of insulator within one group's values was 0.63 eV off, against 1.03 eV for predicting no change, but among the metal oxides alone it was hardly better than predicting no change. Barriers for electrons failed the same check (1.6 eV off, no better than no change), and oxynitrides, the interface's own dipole and the other properties are unchecked.", "properties": {"barrier for holes": {"bar": "missed, with an error in a change of 0.63 eV, where 0.5 was allowed and predicting no change gives 1.03", "least_change_taken_as_resolved": "0.65 eV"}}, "failed": {"barrier for electrons": "an error in a change of 1.63 eV, against a bar of 0.50 and 1.60 for predicting no change"}}, "known_limit": "Against 12 measured cases on GaN and SiC, ten of this method's conduction edges were within about 0.8 eV, as often high as low. MgO's was about 3 eV too low, and that of an oxide of Al and Ti 1.5 eV too high. So a change in the barrier for electrons between insulators was no better than predicting none.", "caveats": ["By our own rule, a cell is partly crystallised if its cations' strongest Bragg peak is over half a perfect crystal's. Glassy ones have 0.15 to 0.4 of it, and some lie between.", "The hybrid's gaps of these glasses can miss those of real films by about 2 eV either way. Silica's is 9.9 eV against a measured 8.9 (Afanas'ev and Stesmans, 2000), and MgO's barriers on GaN are 2.3 eV for holes and 0.1 for electrons, against a measured 1.2 and 2.8 (Supardan and colleagues, 2019)."], "quench_ps": 14.7, "partly_crystallised": false, "strongest_bragg_peak_of_the_cations": 0.238, "barriers_ev": {"electrons": 2.342, "holes": 3.004}, "r2scan_gap_at_one_k_point_ev": 2.405, "largest_force_left_ev_angstrom": 0.066, "structure_from_learned_potential": {"lattice_angstrom": [[9.228, 5.328, 0.0], [-9.228, 5.328, 0.0], [0.0, 0.0, 43.492]], "sites_fractional": [["Si", 0.0007, 0.5038, 0.6321], ["Si", 0.1743, 0.8376, 0.6313], ["Si", 0.9979, 0.007, 0.6323], ["Si", 0.1641, 0.3375, 0.6302], ["Si", 0.3351, 0.6709, 0.6305], ["Si", 0.3287, 0.1655, 0.6306], ["Si", 0.5002, 0.509, 0.63], ["Si", 0.6721, 0.8389, 0.6272], ["Si", 0.5017, 0.0028, 0.6315], ["Si", 0.6627, 0.3414, 0.6306], ["Si", 0.8304, 0.6669, 0.6312], ["Si", 0.8276, 0.1678, 0.6293], ["C", 0.1677, 0.6696, 0.6163], ["C", 0.3363, 0.0027, 0.6155], ["C", 0.1639, 0.1693, 0.6164], ["C", 0.3314, 0.5037, 0.6159], ["C", 0.5019, 0.8372, 0.6156], ["C", 0.4949, 0.3369, 0.6165], ["C", 0.669, 0.6703, 0.6143], ["C", 0.8363, 0.0056, 0.6145], ["C", 0.6629, 0.1723, 0.6166], ["C", 0.8335, 0.5032, 0.6162], ["C", 0.002, 0.8377, 0.6194], ["C", 0.9966, 0.3354, 0.6162], ["Si", 0.1668, 0.6672, 0.5727], ["Si", 0.3342, 0.0002, 0.5724], ["Si", 0.1657, 0.1668, 0.5727], ["Si", 0.3329, 0.5007, 0.5724], ["Si", 0.4997, 0.834, 0.5722], ["Si", 0.4989, 0.3338, 0.5727], ["Si", 0.6672, 0.6668, 0.5717], ["Si", 0.8346, 0.0011, 0.5717], ["Si", 0.6654, 0.1676, 0.5726], ["Si", 0.8334, 0.5005, 0.5727], ["Si", 0.0004, 0.8343, 0.5735], ["Si", 0.9993, 0.3338, 0.5726], ["C", 0.1667, 0.5, 0.5579], ["C", 0.3333, 0.8333, 0.5579], ["C", 0.1667, 1.0, 0.5579], ["C", 0.3333, 0.3333, 0.5579], ["C", 0.5, 0.6667, 0.5579], ["C", 0.5, 0.1667, 0.5579], ["C", 0.6667, 0.5, 0.5579], ["C", 0.8333, 0.8333, 0.5579], ["C", 0.6667, 1.0, 0.5579], ["C", 0.8333, 0.3333, 0.5579], ["C", 0.0, 0.6667, 0.5579], ["C", 0.0, 0.1667, 0.5579], ["Si", 0.1667, 0.5, 0.5143], ["Si", 0.3333, 0.8333, 0.5143], ["Si", 0.1667, 1.0, 0.5143], ["Si", 0.3333, 0.3333, 0.5143], ["Si", 0.5, 0.6667, 0.5143], ["Si", 0.5, 0.1667, 0.5143], ["Si", 0.6667, 0.5, 0.5143], ["Si", 0.8333, 0.8333, 0.5143], ["Si", 0.6667, 1.0, 0.5143], ["Si", 0.8333, 0.3333, 0.5143], ["Si", 0.0, 0.6667, 0.5143], ["Si", 0.0, 0.1667, 0.5143], ["C", 0.1667, 0.6667, 0.4998], ["C", 0.3333, 0.0, 0.4998], ["C", 0.1667, 0.1667, 0.4998], ["C", 0.3333, 0.5, 0.4998], ["C", 0.5, 0.8333, 0.4998], ["C", 0.5, 0.3333, 0.4998], ["C", 0.6667, 0.6667, 0.4998], ["C", 0.8333, 0.0, 0.4998], ["C", 0.6667, 0.1667, 0.4998], ["C", 0.8333, 0.5, 0.4998], ["C", 0.0, 0.8333, 0.4998], ["C", 0.0, 0.3333, 0.4998], ["Si", 0.1667, 0.6667, 0.4564], ["Si", 0.3333, 0.0, 0.4564], ["Si", 0.1667, 0.1667, 0.4564], ["Si", 0.3333, 0.5, 0.4564], ["Si", 0.5, 0.8333, 0.4564], ["Si", 0.5, 0.3333, 0.4564], ["Si", 0.6667, 0.6667, 0.4564], ["Si", 0.8333, 0.0, 0.4564], ["Si", 0.6667, 0.1667, 0.4564], ["Si", 0.8333, 0.5, 0.4564], ["Si", 0.0, 0.8333, 0.4564], ["Si", 0.0, 0.3333, 0.4564], ["C", 1.0, 0.5, 0.4421], ["C", 0.1667, 0.8333, 0.4421], ["C", 0.0, 0.0, 0.4421], ["C", 0.1667, 0.3333, 0.4421], ["C", 0.3333, 0.6667, 0.4421], ["C", 0.3333, 0.1667, 0.4421], ["C", 0.5, 0.5, 0.4421], ["C", 0.6667, 0.8333, 0.4421], ["C", 0.5, 1.0, 0.4421], ["C", 0.6667, 0.3333, 0.4421], ["C", 0.8333, 0.6667, 0.4421], ["C", 0.8333, 0.1667, 0.4421], ["Si", 1.0, 0.5, 0.3985], ["Si", 0.1667, 0.8333, 0.3985], ["Si", 0.0, 0.0, 0.3985], ["Si", 0.1667, 0.3333, 0.3985], ["Si", 0.3333, 0.6667, 0.3985], ["Si", 0.3333, 0.1667, 0.3985], ["Si", 0.5, 0.5, 0.3985], ["Si", 0.6667, 0.8333, 0.3985], ["Si", 0.5, 1.0, 0.3985], ["Si", 0.6667, 0.3333, 0.3985], ["Si", 0.8333, 0.6667, 0.3985], ["Si", 0.8333, 0.1667, 0.3985], ["C", 0.1667, 0.6667, 0.384], ["C", 0.3333, 0.0, 0.384], ["C", 0.1667, 0.1667, 0.384], ["C", 0.3333, 0.5, 0.384], ["C", 0.5, 0.8333, 0.384], ["C", 0.5, 0.3333, 0.384], ["C", 0.6667, 0.6667, 0.384], ["C", 0.8333, 0.0, 0.384], ["C", 0.6667, 0.1667, 0.384], ["C", 0.8333, 0.5, 0.384], ["C", 0.0, 0.8333, 0.384], ["C", 0.0, 0.3333, 0.384], ["H", 0.1667, 0.6667, 0.3594], ["H", 0.3333, 0.0, 0.3594], ["H", 0.1667, 0.1667, 0.3594], ["H", 0.3333, 0.5, 0.3594], ["H", 0.5, 0.8333, 0.3594], ["H", 0.5, 0.3333, 0.3594], ["H", 0.6667, 0.6667, 0.3594], ["H", 0.8333, 0.0, 0.3594], ["H", 0.6667, 0.1667, 0.3594], ["H", 0.8333, 0.5, 0.3594], ["H", 0.0, 0.8333, 0.3594], ["H", 0.0, 0.3333, 0.3594], ["Si", 0.001, 0.5087, 0.0003], ["Si", 0.165, 0.8389, 0.0005], ["Si", 0.9914, 0.9951, 0.0005], ["Si", 0.164, 0.3321, 0.9988], ["Si", 0.3389, 0.6732, 0.9966], ["Si", 0.3322, 0.1652, 0.0006], ["Si", 0.498, 0.4953, 0.0004], ["Si", 0.6628, 0.8303, 0.9992], ["Si", 0.5009, 0.0019, 0.0012], ["Si", 0.661, 0.3305, 0.0011], ["Si", 0.8309, 0.6675, 0.002], ["Si", 0.8279, 0.1695, 0.0], ["C", 0.1708, 0.672, 0.0135], ["C", 0.3328, 0.0003, 0.0148], ["C", 0.1624, 0.1645, 0.0132], ["C", 0.3311, 0.5006, 0.0124], ["C", 0.5007, 0.8348, 0.0141], ["C", 0.4966, 0.331, 0.0158], ["C", 0.663, 0.665, 0.0147], ["C", 0.8282, 0.0012, 0.0139], ["C", 0.665, 0.168, 0.0159], ["C", 0.8297, 0.499, 0.0145], ["C", 0.9976, 0.8338, 0.0161], ["C", 0.9989, 0.3363, 0.0127], ["Si", 0.1682, 0.6679, 0.0573], ["Si", 0.3332, 0.9998, 0.0581], ["Si", 0.166, 0.1664, 0.0575], ["Si", 0.3327, 0.5004, 0.057], ["Si", 0.5001, 0.8332, 0.0576], ["Si", 0.4995, 0.3329, 0.0585], ["Si", 0.6659, 0.6665, 0.058], ["Si", 0.8319, 1.0, 0.0577], ["Si", 0.6664, 0.1667, 0.0586], ["Si", 0.8326, 0.4997, 0.0581], ["Si", 0.9998, 0.8336, 0.0586], ["Si", 0.0, 0.334, 0.0574], ["C", 0.1667, 0.5, 0.0722], ["C", 0.3333, 0.8333, 0.0722], ["C", 0.1667, 1.0, 0.0722], ["C", 0.3333, 0.3333, 0.0722], ["C", 0.5, 0.6667, 0.0722], ["C", 0.5, 0.1667, 0.0722], ["C", 0.6667, 0.5, 0.0722], ["C", 0.8333, 0.8333, 0.0722], ["C", 0.6667, 1.0, 0.0722], ["C", 0.8333, 0.3333, 0.0722], ["C", 0.0, 0.6667, 0.0722], ["C", 0.0, 0.1667, 0.0722], ["Si", 0.1667, 0.5, 0.1158], ["Si", 0.3333, 0.8333, 0.1158], ["Si", 0.1667, 1.0, 0.1158], ["Si", 0.3333, 0.3333, 0.1158], ["Si", 0.5, 0.6667, 0.1158], ["Si", 0.5, 0.1667, 0.1158], ["Si", 0.6667, 0.5, 0.1158], ["Si", 0.8333, 0.8333, 0.1158], ["Si", 0.6667, 1.0, 0.1158], ["Si", 0.8333, 0.3333, 0.1158], ["Si", 0.0, 0.6667, 0.1158], ["Si", 0.0, 0.1667, 0.1158], ["C", 0.1667, 0.6667, 0.1303], ["C", 0.3333, 0.0, 0.1303], ["C", 0.1667, 0.1667, 0.1303], ["C", 0.3333, 0.5, 0.1303], ["C", 0.5, 0.8333, 0.1303], ["C", 0.5, 0.3333, 0.1303], ["C", 0.6667, 0.6667, 0.1303], ["C", 0.8333, 0.0, 0.1303], ["C", 0.6667, 0.1667, 0.1303], ["C", 0.8333, 0.5, 0.1303], ["C", 0.0, 0.8333, 0.1303], ["C", 0.0, 0.3333, 0.1303], ["Si", 0.1667, 0.6667, 0.1737], ["Si", 0.3333, 0.0, 0.1737], ["Si", 0.1667, 0.1667, 0.1737], ["Si", 0.3333, 0.5, 0.1737], ["Si", 0.5, 0.8333, 0.1737], ["Si", 0.5, 0.3333, 0.1737], ["Si", 0.6667, 0.6667, 0.1737], ["Si", 0.8333, 0.0, 0.1737], ["Si", 0.6667, 0.1667, 0.1737], ["Si", 0.8333, 0.5, 0.1737], ["Si", 0.0, 0.8333, 0.1737], ["Si", 0.0, 0.3333, 0.1737], ["C", 1.0, 0.5, 0.188], ["C", 0.1667, 0.8333, 0.188], ["C", 0.0, 0.0, 0.188], ["C", 0.1667, 0.3333, 0.188], ["C", 0.3333, 0.6667, 0.188], ["C", 0.3333, 0.1667, 0.188], ["C", 0.5, 0.5, 0.188], ["C", 0.6667, 0.8333, 0.188], ["C", 0.5, 1.0, 0.188], ["C", 0.6667, 0.3333, 0.188], ["C", 0.8333, 0.6667, 0.188], ["C", 0.8333, 0.1667, 0.188], ["Si", 1.0, 0.5, 0.2316], ["Si", 0.1667, 0.8333, 0.2316], ["Si", 0.0, 0.0, 0.2316], ["Si", 0.1667, 0.3333, 0.2316], ["Si", 0.3333, 0.6667, 0.2316], ["Si", 0.3333, 0.1667, 0.2316], ["Si", 0.5, 0.5, 0.2316], ["Si", 0.6667, 0.8333, 0.2316], ["Si", 0.5, 1.0, 0.2316], ["Si", 0.6667, 0.3333, 0.2316], ["Si", 0.8333, 0.6667, 0.2316], ["Si", 0.8333, 0.1667, 0.2316], ["C", 0.1667, 0.6667, 0.2461], ["C", 0.3333, 0.0, 0.2461], ["C", 0.1667, 0.1667, 0.2461], ["C", 0.3333, 0.5, 0.2461], ["C", 0.5, 0.8333, 0.2461], ["C", 0.5, 0.3333, 0.2461], ["C", 0.6667, 0.6667, 0.2461], ["C", 0.8333, 0.0, 0.2461], ["C", 0.6667, 0.1667, 0.2461], ["C", 0.8333, 0.5, 0.2461], ["C", 0.0, 0.8333, 0.2461], ["C", 0.0, 0.3333, 0.2461], ["H", 0.1667, 0.6667, 0.2707], ["H", 0.3333, 0.0, 0.2707], ["H", 0.1667, 0.1667, 0.2707], ["H", 0.3333, 0.5, 0.2707], ["H", 0.5, 0.8333, 0.2707], ["H", 0.5, 0.3333, 0.2707], ["H", 0.6667, 0.6667, 0.2707], ["H", 0.8333, 0.0, 0.2707], ["H", 0.6667, 0.1667, 0.2707], ["H", 0.8333, 0.5, 0.2707], ["H", 0.0, 0.8333, 0.2707], ["H", 0.0, 0.3333, 0.2707], ["O", 0.5016, 0.9905, 0.6705], ["O", 0.3493, 0.6931, 0.6683], ["O", 0.3241, 0.1504, 0.8729], ["Be", 0.2578, 0.4269, 0.8731], ["Be", 0.2726, 0.1692, 0.7317], ["O", 0.9846, 0.6509, 0.9173], ["Be", 0.8105, 0.8072, 0.9505], ["Be", 0.661, 0.0902, 0.69], ["Si", 0.7158, 0.5028, 0.6904], ["O", 0.8256, 0.4582, 0.7724], ["Be", 0.9897, 0.9948, 0.929], ["O", 0.8151, 0.9235, 0.7636], ["Be", 0.5375, 0.8937, 0.794], ["O", 0.7503, 0.9694, 0.8769], ["Be", 0.7484, 0.4132, 0.8421], ["O", 0.4284, 0.5574, 0.8101], ["Be", 0.7467, 0.3023, 0.883], ["O", 0.1023, 0.6585, 0.8271], ["Be", 0.0001, 0.5232, 0.929], ["O", 0.8459, 0.6865, 0.9643], ["O", 0.0321, 0.0809, 0.8631], ["O", 0.1709, 0.3399, 0.7728], ["Si", 0.0105, 0.9951, 0.8289], ["Be", 0.2473, 0.999, 0.6854], ["O", 0.862, 0.8372, 0.9139], ["Be", 0.8183, 0.1938, 0.7286], ["O", 0.3899, 0.8076, 0.8139], ["O", 0.797, 0.1327, 0.6659], ["Be", 0.8523, 0.2113, 0.9279], ["O", 0.4111, 0.4526, 0.864], ["O", 0.6149, 0.2984, 0.8664], ["O", 0.0025, 0.5477, 0.964], ["O", 0.6691, 0.9229, 0.8136], ["O", 0.3319, 0.7844, 0.7187], ["O", 0.2614, 0.1333, 0.7692], ["Be", 0.2465, 0.0199, 0.9399], ["O", 0.8708, 0.2101, 0.7683], ["Be", 0.3827, 0.4225, 0.8291], ["O", 0.97, 0.3209, 0.7123], ["Si", 0.9051, 0.5743, 0.7446], ["O", 0.2054, 0.3123, 0.8998], ["O", 0.1489, 0.8508, 0.9629], ["O", 0.1621, 0.4754, 0.8582], ["O", 0.4346, 0.4986, 0.7525], ["O", 0.6893, 0.8456, 0.6649], ["O", 0.6682, 0.1866, 0.7179], ["Be", 0.4359, 0.9306, 0.9336], ["O", 0.8582, 0.8478, 0.8235], ["Be", 0.6671, 0.9664, 0.8457], ["O", 0.5158, 0.5462, 0.6664], ["O", 0.4411, 0.2602, 0.7252], ["Be", 0.0902, 0.0664, 0.699], ["Be", 0.4761, 0.2949, 0.8827], ["Be", 0.8305, 0.3248, 0.7908], ["O", 0.5091, 0.6243, 0.9136], ["Be", 0.7502, 0.8193, 0.8877], ["O", 0.1452, 0.2093, 0.7174], ["Be", 0.2764, 0.4851, 0.7557], ["O", 0.057, 0.5873, 0.7341], ["Be", 0.4907, 0.3065, 0.9493], ["Be", 0.3601, 0.6575, 0.7053], ["O", 0.9775, 0.0161, 0.671], ["Be", 0.7358, 0.8316, 0.7997], ["O", 0.9863, 0.3893, 0.8094], ["Be", 0.509, 0.7476, 0.9358], ["Be", 0.5347, 0.5915, 0.8793], ["O", 0.6536, 0.3607, 0.6681], ["O", 0.7132, 0.1825, 0.9094], ["O", 0.5287, 0.8842, 0.9156], ["Be", 0.2977, 0.1189, 0.8351], ["Be", 0.1857, 0.1455, 0.8886], ["Be", 0.1131, 0.8034, 0.8466], ["Be", 0.8064, 0.7682, 0.761], ["Be", 0.2067, 0.7046, 0.7467], ["Si", 0.1295, 0.3429, 0.7036], ["O", 0.4178, 0.034, 0.7456], ["Si", 0.0956, 0.2992, 0.9261], ["O", 0.2124, 0.8532, 0.669], ["Be", 0.3632, 0.6483, 0.8014], ["O", 0.3426, 0.1646, 0.9629], ["Be", 0.6862, 0.9146, 0.7412], ["Be", 0.3443, 0.8328, 0.6825], ["Be", 0.4988, 0.4925, 0.9289], ["O", 0.3688, 0.6953, 0.9598], ["O", 0.6306, 0.5263, 0.7192], ["Be", 0.6518, 0.1706, 0.9505], ["Be", 0.5253, 0.5424, 0.7841], ["O", 0.7075, 0.2899, 0.8149], ["O", 0.6653, 0.8086, 0.9614], ["Be", 0.701, 0.4443, 0.7961], ["O", 0.2614, 0.6204, 0.774], ["O", 0.0166, 0.1059, 0.8017], ["Be", 0.4058, 0.2254, 0.793], ["O", 0.2029, 0.8206, 0.7703], ["Be", 0.8946, 0.0773, 0.777], ["O", 0.2709, 0.8766, 0.8628], ["Be", 0.3994, 0.9032, 0.8433], ["Be", 0.6208, 0.0073, 0.8929], ["Be", 0.3103, 0.9984, 0.8859], ["Si", 0.0379, 0.4907, 0.8404], ["O", 0.5187, 0.0206, 0.9636], ["O", 0.2995, 0.2619, 0.8181], ["O", 0.6366, 0.3046, 0.963], ["O", 0.4985, 0.3584, 0.9153], ["Be", 0.9126, 0.0725, 0.8831], ["O", 0.1456, 0.9681, 0.8284], ["Be", 0.8135, 0.9997, 0.6811], ["Be", 0.9999, 0.7006, 0.9517], ["O", 0.4987, 0.4638, 0.9637], ["Be", 0.4379, 0.9063, 0.7414], ["O", 0.9993, 0.3781, 0.9212], ["O", 0.1549, 0.3188, 0.9605], ["O", 0.0097, 0.5117, 0.6685], ["O", 0.8301, 0.4825, 0.7122], ["Be", 0.0311, 0.3262, 0.7824], ["O", 0.7611, 0.0205, 0.7141], ["O", 0.5614, 0.0187, 0.8566], ["O", 0.9621, 0.7526, 0.8634], ["O", 0.1606, 0.3445, 0.6673], ["O", 0.1783, 0.004, 0.7158], ["O", 0.9558, 0.9669, 0.9637], ["O", 0.6721, 0.6848, 0.7813], ["O", 0.5427, 0.3857, 0.7822], ["Be", 0.261, 0.9807, 0.7582], ["O", 0.5326, 0.715, 0.7122], ["O", 0.4297, 0.1239, 0.8181], ["O", 0.5539, 0.8953, 0.7598], ["O", 0.3509, 0.9935, 0.9191], ["O", 0.9026, 0.7203, 0.7479], ["O", 0.8852, 0.4206, 0.8625], ["Be", 0.5765, 0.7008, 0.6796], ["O", 0.7516, 0.5416, 0.8263], ["O", 0.8088, 0.6483, 0.6691], ["Be", 0.5737, 0.1816, 0.835], ["Be", 0.5204, 0.1716, 0.728], ["O", 0.1419, 0.0461, 0.9177], ["Be", 0.9753, 0.4734, 0.7026], ["Be", 0.1877, 0.2146, 0.788], ["O", 0.2487, 0.4981, 0.7182], ["Be", 0.81, 0.6925, 0.8434], ["Be", 0.9403, 0.7392, 0.8971], ["O", 0.8044, 0.1817, 0.9625], ["O", 0.9494, 0.1329, 0.9178], ["Be", 0.2176, 0.7344, 0.7971], ["Be", 0.535, 0.5915, 0.7271], ["O", 0.3031, 0.1375, 0.6671], ["Be", 0.5094, 0.3961, 0.7446], ["O", 0.6867, 0.6885, 0.8675]]}, "structure_after_r2scan": {"lattice_angstrom": [[9.228, 5.328, 0.0], [-9.228, 5.328, 0.0], [0.0, 0.0, 43.492]], "sites_fractional": [["Si", 0.0019, 0.5013, 0.6315], ["Si", 0.1738, 0.8346, 0.6307], ["Si", 0.9991, 0.0049, 0.6319], ["Si", 0.1653, 0.335, 0.6299], ["Si", 0.3353, 0.6683, 0.6302], ["Si", 0.3294, 0.1638, 0.6298], ["Si", 0.5006, 0.5061, 0.6296], ["Si", 0.6723, 0.8367, 0.6274], ["Si", 0.4995, 0.0003, 0.63], ["Si", 0.6641, 0.3384, 0.6297], ["Si", 0.8306, 0.6635, 0.6309], ["Si", 0.8278, 0.1646, 0.6292], ["C", 0.1682, 0.6674, 0.616], ["C", 0.335, 0.0004, 0.6148], ["C", 0.1646, 0.1677, 0.616], ["C", 0.3318, 0.5014, 0.6157], ["C", 0.5022, 0.8351, 0.6155], ["C", 0.4965, 0.335, 0.6163], ["C", 0.6697, 0.6687, 0.6143], ["C", 0.8364, 0.0034, 0.6145], ["C", 0.6637, 0.1699, 0.6161], ["C", 0.8345, 0.5009, 0.6159], ["C", 0.0017, 0.8351, 0.6193], ["C", 0.997, 0.3324, 0.6163], ["Si", 0.1669, 0.6667, 0.5726], ["Si", 0.3339, 0.9999, 0.572], ["Si", 0.1657, 0.1666, 0.5725], ["Si", 0.3329, 0.5003, 0.5723], ["Si", 0.4999, 0.8335, 0.5721], ["Si", 0.499, 0.3335, 0.5726], ["Si", 0.6674, 0.6667, 0.5718], ["Si", 0.8347, 0.0008, 0.5717], ["Si", 0.6657, 0.1673, 0.5723], ["Si", 0.8337, 0.5002, 0.5725], ["Si", 0.0003, 0.8336, 0.5734], ["Si", 0.9992, 0.333, 0.5727], ["C", 0.1667, 0.5, 0.5579], ["C", 0.3333, 0.8333, 0.5579], ["C", 0.1667, 1.0, 0.5579], ["C", 0.3333, 0.3333, 0.5579], ["C", 0.5, 0.6667, 0.5579], ["C", 0.5, 0.1667, 0.5579], ["C", 0.6667, 0.5, 0.5579], ["C", 0.8333, 0.8333, 0.5579], ["C", 0.6667, 1.0, 0.5579], ["C", 0.8333, 0.3333, 0.5579], ["C", 0.0, 0.6667, 0.5579], ["C", 0.0, 0.1667, 0.5579], ["Si", 0.1667, 0.5, 0.5143], ["Si", 0.3333, 0.8333, 0.5143], ["Si", 0.1667, 1.0, 0.5143], ["Si", 0.3333, 0.3333, 0.5143], ["Si", 0.5, 0.6667, 0.5143], ["Si", 0.5, 0.1667, 0.5143], ["Si", 0.6667, 0.5, 0.5143], ["Si", 0.8333, 0.8333, 0.5143], ["Si", 0.6667, 1.0, 0.5143], ["Si", 0.8333, 0.3333, 0.5143], ["Si", 0.0, 0.6667, 0.5143], ["Si", 0.0, 0.1667, 0.5143], ["C", 0.1667, 0.6667, 0.4998], ["C", 0.3333, 0.0, 0.4998], ["C", 0.1667, 0.1667, 0.4998], ["C", 0.3333, 0.5, 0.4998], ["C", 0.5, 0.8333, 0.4998], ["C", 0.5, 0.3333, 0.4998], ["C", 0.6667, 0.6667, 0.4998], ["C", 0.8333, 0.0, 0.4998], ["C", 0.6667, 0.1667, 0.4998], ["C", 0.8333, 0.5, 0.4998], ["C", 0.0, 0.8333, 0.4998], ["C", 0.0, 0.3333, 0.4998], ["Si", 0.1667, 0.6667, 0.4564], ["Si", 0.3333, 0.0, 0.4564], ["Si", 0.1667, 0.1667, 0.4564], ["Si", 0.3333, 0.5, 0.4564], ["Si", 0.5, 0.8333, 0.4564], ["Si", 0.5, 0.3333, 0.4564], ["Si", 0.6667, 0.6667, 0.4564], ["Si", 0.8333, 0.0, 0.4564], ["Si", 0.6667, 0.1667, 0.4564], ["Si", 0.8333, 0.5, 0.4564], ["Si", 0.0, 0.8333, 0.4564], ["Si", 0.0, 0.3333, 0.4564], ["C", 1.0, 0.5, 0.4421], ["C", 0.1667, 0.8333, 0.4421], ["C", 0.0, 0.0, 0.4421], ["C", 0.1667, 0.3333, 0.4421], ["C", 0.3333, 0.6667, 0.4421], ["C", 0.3333, 0.1667, 0.4421], ["C", 0.5, 0.5, 0.4421], ["C", 0.6667, 0.8333, 0.4421], ["C", 0.5, 1.0, 0.4421], ["C", 0.6667, 0.3333, 0.4421], ["C", 0.8333, 0.6667, 0.4421], ["C", 0.8333, 0.1667, 0.4421], ["Si", 1.0, 0.5, 0.3985], ["Si", 0.1667, 0.8333, 0.3985], ["Si", 0.0, 0.0, 0.3985], ["Si", 0.1667, 0.3333, 0.3985], ["Si", 0.3333, 0.6667, 0.3985], ["Si", 0.3333, 0.1667, 0.3985], ["Si", 0.5, 0.5, 0.3985], ["Si", 0.6667, 0.8333, 0.3985], ["Si", 0.5, 1.0, 0.3985], ["Si", 0.6667, 0.3333, 0.3985], ["Si", 0.8333, 0.6667, 0.3985], ["Si", 0.8333, 0.1667, 0.3985], ["C", 0.1667, 0.6667, 0.384], ["C", 0.3333, 0.0, 0.384], ["C", 0.1667, 0.1667, 0.384], ["C", 0.3333, 0.5, 0.384], ["C", 0.5, 0.8333, 0.384], ["C", 0.5, 0.3333, 0.384], ["C", 0.6667, 0.6667, 0.384], ["C", 0.8333, 0.0, 0.384], ["C", 0.6667, 0.1667, 0.384], ["C", 0.8333, 0.5, 0.384], ["C", 0.0, 0.8333, 0.384], ["C", 0.0, 0.3333, 0.384], ["H", 0.1667, 0.6667, 0.3594], ["H", 0.3333, 0.0, 0.3594], ["H", 0.1667, 0.1667, 0.3594], ["H", 0.3333, 0.5, 0.3594], ["H", 0.5, 0.8333, 0.3594], ["H", 0.5, 0.3333, 0.3594], ["H", 0.6667, 0.6667, 0.3594], ["H", 0.8333, 0.0, 0.3594], ["H", 0.6667, 0.1667, 0.3594], ["H", 0.8333, 0.5, 0.3594], ["H", 0.0, 0.8333, 0.3594], ["H", 0.0, 0.3333, 0.3594], ["Si", 0.0024, 0.5055, 0.0005], ["Si", 0.1658, 0.8357, 0.0005], ["Si", 0.993, 0.9929, 0.0005], ["Si", 0.1657, 0.3299, 0.9989], ["Si", 0.3405, 0.6712, 0.9964], ["Si", 0.3334, 0.1624, 0.0004], ["Si", 0.4993, 0.4926, 0.0002], ["Si", 0.6644, 0.8275, 0.999], ["Si", 0.5024, 0.9992, 0.0013], ["Si", 0.663, 0.3285, 0.0012], ["Si", 0.8327, 0.665, 0.0018], ["Si", 0.8301, 0.167, 0.0003], ["C", 0.1718, 0.6696, 0.0135], ["C", 0.334, 0.9979, 0.0147], ["C", 0.164, 0.1625, 0.0131], ["C", 0.3327, 0.4987, 0.0121], ["C", 0.502, 0.8324, 0.0141], ["C", 0.4979, 0.3288, 0.0156], ["C", 0.6643, 0.6624, 0.0146], ["C", 0.8297, 0.9989, 0.0138], ["C", 0.6666, 0.1659, 0.0158], ["C", 0.8312, 0.4968, 0.0145], ["C", 0.9987, 0.8318, 0.0161], ["C", 0.0007, 0.3342, 0.0129], ["Si", 0.1686, 0.6676, 0.0573], ["Si", 0.3333, 0.9993, 0.058], ["Si", 0.1661, 0.1658, 0.0574], ["Si", 0.333, 0.5001, 0.0569], ["Si", 0.5003, 0.8328, 0.0576], ["Si", 0.4996, 0.3324, 0.0584], ["Si", 0.666, 0.6659, 0.0579], ["Si", 0.8319, 0.9996, 0.0576], ["Si", 0.6666, 0.1664, 0.0585], ["Si", 0.8326, 0.4992, 0.058], ["Si", 0.9999, 0.8332, 0.0585], ["Si", 0.0003, 0.3336, 0.0574], ["C", 0.1667, 0.5, 0.0722], ["C", 0.3333, 0.8333, 0.0722], ["C", 0.1667, 1.0, 0.0722], ["C", 0.3333, 0.3333, 0.0722], ["C", 0.5, 0.6667, 0.0722], ["C", 0.5, 0.1667, 0.0722], ["C", 0.6667, 0.5, 0.0722], ["C", 0.8333, 0.8333, 0.0722], ["C", 0.6667, 1.0, 0.0722], ["C", 0.8333, 0.3333, 0.0722], ["C", 0.0, 0.6667, 0.0722], ["C", 0.0, 0.1667, 0.0722], ["Si", 0.1667, 0.5, 0.1158], ["Si", 0.3333, 0.8333, 0.1158], ["Si", 0.1667, 1.0, 0.1158], ["Si", 0.3333, 0.3333, 0.1158], ["Si", 0.5, 0.6667, 0.1158], ["Si", 0.5, 0.1667, 0.1158], ["Si", 0.6667, 0.5, 0.1158], ["Si", 0.8333, 0.8333, 0.1158], ["Si", 0.6667, 1.0, 0.1158], ["Si", 0.8333, 0.3333, 0.1158], ["Si", 0.0, 0.6667, 0.1158], ["Si", 0.0, 0.1667, 0.1158], ["C", 0.1667, 0.6667, 0.1303], ["C", 0.3333, 0.0, 0.1303], ["C", 0.1667, 0.1667, 0.1303], ["C", 0.3333, 0.5, 0.1303], ["C", 0.5, 0.8333, 0.1303], ["C", 0.5, 0.3333, 0.1303], ["C", 0.6667, 0.6667, 0.1303], ["C", 0.8333, 0.0, 0.1303], ["C", 0.6667, 0.1667, 0.1303], ["C", 0.8333, 0.5, 0.1303], ["C", 0.0, 0.8333, 0.1303], ["C", 0.0, 0.3333, 0.1303], ["Si", 0.1667, 0.6667, 0.1737], ["Si", 0.3333, 0.0, 0.1737], ["Si", 0.1667, 0.1667, 0.1737], ["Si", 0.3333, 0.5, 0.1737], ["Si", 0.5, 0.8333, 0.1737], ["Si", 0.5, 0.3333, 0.1737], ["Si", 0.6667, 0.6667, 0.1737], ["Si", 0.8333, 0.0, 0.1737], ["Si", 0.6667, 0.1667, 0.1737], ["Si", 0.8333, 0.5, 0.1737], ["Si", 0.0, 0.8333, 0.1737], ["Si", 0.0, 0.3333, 0.1737], ["C", 1.0, 0.5, 0.188], ["C", 0.1667, 0.8333, 0.188], ["C", 0.0, 0.0, 0.188], ["C", 0.1667, 0.3333, 0.188], ["C", 0.3333, 0.6667, 0.188], ["C", 0.3333, 0.1667, 0.188], ["C", 0.5, 0.5, 0.188], ["C", 0.6667, 0.8333, 0.188], ["C", 0.5, 1.0, 0.188], ["C", 0.6667, 0.3333, 0.188], ["C", 0.8333, 0.6667, 0.188], ["C", 0.8333, 0.1667, 0.188], ["Si", 1.0, 0.5, 0.2316], ["Si", 0.1667, 0.8333, 0.2316], ["Si", 0.0, 0.0, 0.2316], ["Si", 0.1667, 0.3333, 0.2316], ["Si", 0.3333, 0.6667, 0.2316], ["Si", 0.3333, 0.1667, 0.2316], ["Si", 0.5, 0.5, 0.2316], ["Si", 0.6667, 0.8333, 0.2316], ["Si", 0.5, 1.0, 0.2316], ["Si", 0.6667, 0.3333, 0.2316], ["Si", 0.8333, 0.6667, 0.2316], ["Si", 0.8333, 0.1667, 0.2316], ["C", 0.1667, 0.6667, 0.2461], ["C", 0.3333, 0.0, 0.2461], ["C", 0.1667, 0.1667, 0.2461], ["C", 0.3333, 0.5, 0.2461], ["C", 0.5, 0.8333, 0.2461], ["C", 0.5, 0.3333, 0.2461], ["C", 0.6667, 0.6667, 0.2461], ["C", 0.8333, 0.0, 0.2461], ["C", 0.6667, 0.1667, 0.2461], ["C", 0.8333, 0.5, 0.2461], ["C", 0.0, 0.8333, 0.2461], ["C", 0.0, 0.3333, 0.2461], ["H", 0.1667, 0.6667, 0.2707], ["H", 0.3333, 0.0, 0.2707], ["H", 0.1667, 0.1667, 0.2707], ["H", 0.3333, 0.5, 0.2707], ["H", 0.5, 0.8333, 0.2707], ["H", 0.5, 0.3333, 0.2707], ["H", 0.6667, 0.6667, 0.2707], ["H", 0.8333, 0.0, 0.2707], ["H", 0.6667, 0.1667, 0.2707], ["H", 0.8333, 0.5, 0.2707], ["H", 0.0, 0.8333, 0.2707], ["H", 0.0, 0.3333, 0.2707], ["O", 0.499, 0.9933, 0.669], ["O", 0.3496, 0.6902, 0.6681], ["O", 0.333, 0.1411, 0.8734], ["Be", 0.2673, 0.4221, 0.8739], ["Be", 0.2772, 0.1539, 0.7317], ["O", 0.9901, 0.6448, 0.9174], ["Be", 0.8141, 0.8027, 0.9505], ["Be", 0.6516, 0.1067, 0.6847], ["Si", 0.7223, 0.4938, 0.69], ["O", 0.8353, 0.4468, 0.7722], ["Be", 0.9968, 0.9883, 0.9294], ["O", 0.8301, 0.9146, 0.7659], ["Be", 0.55, 0.8861, 0.7939], ["O", 0.7591, 0.9617, 0.8769], ["Be", 0.7579, 0.4032, 0.8419], ["O", 0.4362, 0.5475, 0.8097], ["Be", 0.7557, 0.2944, 0.883], ["O", 0.1108, 0.65, 0.8272], ["Be", 0.0073, 0.5183, 0.9293], ["O", 0.8484, 0.6817, 0.964], ["O", 0.0411, 0.0732, 0.8637], ["O", 0.1804, 0.331, 0.7732], ["Si", 0.0203, 0.9865, 0.8297], ["Be", 0.2492, 0.9964, 0.684], ["O", 0.8687, 0.8316, 0.9139], ["Be", 0.8268, 0.1788, 0.7264], ["O", 0.4009, 0.7992, 0.8138], ["O", 0.7912, 0.1269, 0.6661], ["Be", 0.8575, 0.2051, 0.9282], ["O", 0.4183, 0.448, 0.8639], ["O", 0.6236, 0.2899, 0.8663], ["O", 0.0051, 0.5414, 0.964], ["O", 0.68, 0.9151, 0.814], ["O", 0.341, 0.7829, 0.7189], ["O", 0.2698, 0.1228, 0.7698], ["Be", 0.2508, 0.0102, 0.9404], ["O", 0.8816, 0.2007, 0.7694], ["Be", 0.3904, 0.4151, 0.8293], ["O", 0.9763, 0.3155, 0.7116], ["Si", 0.913, 0.564, 0.7445], ["O", 0.2129, 0.3062, 0.9002], ["O", 0.1506, 0.8457, 0.9628], ["O", 0.1723, 0.4699, 0.8585], ["O", 0.4416, 0.4873, 0.7523], ["O", 0.6914, 0.8423, 0.6652], ["O", 0.6702, 0.1682, 0.7173], ["Be", 0.4405, 0.9201, 0.9343], ["O", 0.8691, 0.8387, 0.8238], ["Be", 0.6769, 0.9586, 0.846], ["O", 0.5167, 0.5405, 0.666], ["O", 0.4478, 0.2454, 0.7256], ["Be", 0.0913, 0.0612, 0.699], ["Be", 0.4859, 0.2825, 0.8835], ["Be", 0.8404, 0.3133, 0.7908], ["O", 0.516, 0.6189, 0.9133], ["Be", 0.7568, 0.8116, 0.8878], ["O", 0.1535, 0.2054, 0.7173], ["Be", 0.2842, 0.4763, 0.7557], ["O", 0.066, 0.5825, 0.7333], ["Be", 0.4943, 0.3016, 0.9496], ["Be", 0.3662, 0.6527, 0.7049], ["O", 0.9806, 0.0156, 0.6705], ["Be", 0.747, 0.8236, 0.8001], ["O", 0.9965, 0.381, 0.81], ["Be", 0.5151, 0.7422, 0.9359], ["Be", 0.543, 0.5844, 0.8792], ["O", 0.66, 0.3515, 0.6677], ["O", 0.7212, 0.1747, 0.9087], ["O", 0.5349, 0.8778, 0.9154], ["Be", 0.3078, 0.1106, 0.8356], ["Be", 0.1941, 0.1374, 0.889], ["Be", 0.1223, 0.7945, 0.8469], ["Be", 0.8166, 0.7579, 0.7623], ["Be", 0.2145, 0.7005, 0.7467], ["Si", 0.1366, 0.3375, 0.7035], ["O", 0.4317, 0.0249, 0.7494], ["Si", 0.1014, 0.2942, 0.9261], ["O", 0.2134, 0.8491, 0.6683], ["Be", 0.3718, 0.6395, 0.8013], ["O", 0.3464, 0.1596, 0.9626], ["Be", 0.7112, 0.9162, 0.7429], ["Be", 0.3423, 0.8267, 0.6823], ["Be", 0.5053, 0.4872, 0.9289], ["O", 0.3718, 0.6947, 0.9595], ["O", 0.6325, 0.513, 0.7183], ["Be", 0.6558, 0.1664, 0.9519], ["Be", 0.5343, 0.5332, 0.7838], ["O", 0.7168, 0.2794, 0.8149], ["O", 0.6683, 0.8039, 0.9611], ["Be", 0.7113, 0.4349, 0.7959], ["O", 0.2702, 0.6124, 0.774], ["O", 0.0289, 0.0995, 0.8028], ["Be", 0.4174, 0.2196, 0.7934], ["O", 0.2072, 0.8103, 0.7716], ["Be", 0.9078, 0.0703, 0.7781], ["O", 0.2807, 0.8672, 0.863], ["Be", 0.4089, 0.8922, 0.8435], ["Be", 0.6285, 0.0008, 0.8932], ["Be", 0.3175, 0.9874, 0.8862], ["Si", 0.0473, 0.4832, 0.8407], ["O", 0.5237, 0.0162, 0.9637], ["O", 0.3116, 0.2551, 0.8184], ["O", 0.64, 0.3008, 0.963], ["O", 0.5062, 0.3529, 0.9152], ["Be", 0.9209, 0.0648, 0.8835], ["O", 0.1558, 0.9606, 0.8288], ["Be", 0.8161, 0.9969, 0.6818], ["Be", 0.0023, 0.6941, 0.9518], ["O", 0.5007, 0.4587, 0.9635], ["Be", 0.456, 0.9017, 0.7411], ["O", 0.0053, 0.3733, 0.921], ["O", 0.1585, 0.3156, 0.9606], ["O", 0.0125, 0.5084, 0.668], ["O", 0.8355, 0.4728, 0.7121], ["Be", 0.0409, 0.3163, 0.7833], ["O", 0.7964, 0.0179, 0.7166], ["O", 0.5703, 0.0102, 0.8565], ["O", 0.9716, 0.7447, 0.8636], ["O", 0.1647, 0.3406, 0.6671], ["O", 0.1809, 0.9982, 0.7143], ["O", 0.9579, 0.9632, 0.9637], ["O", 0.6807, 0.6752, 0.7818], ["O", 0.5532, 0.3768, 0.7818], ["Be", 0.2796, 0.9744, 0.7635], ["O", 0.5346, 0.7031, 0.7117], ["O", 0.4387, 0.1153, 0.818], ["O", 0.5704, 0.8875, 0.7596], ["O", 0.3543, 0.9818, 0.9194], ["O", 0.9075, 0.7083, 0.7475], ["O", 0.8937, 0.4114, 0.8625], ["Be", 0.5834, 0.6944, 0.6794], ["O", 0.7624, 0.5323, 0.8262], ["O", 0.8097, 0.6395, 0.6689], ["Be", 0.5827, 0.1716, 0.8348], ["Be", 0.5275, 0.1589, 0.7302], ["O", 0.1478, 0.0376, 0.9178], ["Be", 0.9822, 0.4676, 0.7018], ["Be", 0.1981, 0.2065, 0.7886], ["O", 0.2558, 0.4926, 0.7182], ["Be", 0.8196, 0.6831, 0.8435], ["Be", 0.9472, 0.7336, 0.8973], ["O", 0.8083, 0.1783, 0.9625], ["O", 0.9561, 0.128, 0.9178], ["Be", 0.2247, 0.7223, 0.7974], ["Be", 0.537, 0.5789, 0.7262], ["O", 0.3067, 0.1359, 0.6662], ["Be", 0.5157, 0.3844, 0.7441], ["O", 0.6949, 0.6807, 0.8674]]}, "definitions": "The barrier for holes is the channel's valence edge less the insulator's, and that for electrons is the insulator's conduction edge less the channel's. By our own rule, the glass's valence edge passes over one filled level for every 20 anions, which in oxides usually puts it 0.2 to 0.7 eV under the highest, and with nitrogen can put it further. Its conduction edge passes over up to as many empty levels that are spread over fewer than ten atoms.", "run_times": ["r²SCAN and HSE06 on the channel's crystal (8 atoms): 8 s on 16 vCPUs (Intel Xeon).", "melt, quench and vibrations of the glass with PET-MAD, 6 runs (145 atoms): 2,583 to 5,007 s each on 4 vCPUs (AMD EPYC).", "r²SCAN relaxation of the glass in the DFT code, 6 runs (145 atoms): 66 to 202 s each on 16 vCPUs (AMD EPYC).", "levels of the glass in the DFT code, once with HSE06 and twice with dielectric-dependent PBE0, 6 runs (145 atoms): 202 to 421 s each on 16 vCPUs (AMD EPYC, Intel Xeon).", "melt and quench of the insulator on the channel with PET-MAD, 10 runs (316 atoms): 1,033 to 3,113 s each on 16 vCPUs (AMD EPYC, Intel Xeon).", "r²SCAN relaxation of the stack in the DFT code, 10 runs (412 atoms): 125 to 394 s each on 16 vCPUs (AMD EPYC, Intel Xeon)."]}